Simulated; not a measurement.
{"formula": "NdBi2O4Br", "space_group": "P4/mmm", "property": "point defect", "of": {"defect": "Se on Br's site"}, "method": {"name": "HSE06 supercell at one k-point, with the atoms held where r²SCAN left them after a search in PBEsol, and corrected for its size", "program": "VASP 6.6.1, with our DFT code for the band gap and the permittivities, and pydefect 0.10.1 for the correction", "known_error": "Only two deep acceptors' levels were checked, which were 0.06 and 0.13 eV deeper than measured; it binds localised holes less deeply than our study in r²SCAN, by up to 2 eV in the widest gaps."}, "notes": ["Charges from +1 to −1 were calculated, in a supercell of 64 atoms whose images lie 11.2 Å apart. There, at one mean-value k-point, away from Γ, VASP relaxed nine defect structures with PBEsol, and then, with r²SCAN, the best at each charge that the defect held. A relaxation stops, often at its first step in the second functional, once it is predicted to gain under 4 meV more in the first or 8 meV in the second, and that gain is counted. One that runs out of steps may have up to 50 meV left. The size correction (after Kumagai and Oba) uses a static permittivity of 15 to 35 by axis.", "Each charge's spin was chosen at a k-point that splits degenerate levels, and in PBEsol unless another came close there, so a higher one may be the true one. Only the nearest neighbours are listed, so longer bonds may be left out.", "The remaining notes are on the crystal's structure and ground state.", "Nd is calculated as trivalent, with its 4f electrons held in the core, so their moment and levels are left out. Its PAW file is pslibrary's, regenerated with an added f projector that was set by agreement with VASP.", "The gap in r²SCAN is typically 20 to 30% too narrow, by our tests.", "With spin–orbit coupling a gap in r²SCAN is usually too narrow, so it needn't be nearer the real one than the gap without.", "The ground state's values with spin–orbit coupling are our DFT code's without it, plus the changes that VASP finds in r²SCAN, since our DFT code can't add it with our PAW files that hold 4f electrons in the core."], "caution": "Some of these results are doubtful; see the notes after them.", "structure": {"cell": {"a": 3.945, "c": 9.344}, "sites": [["Nd", "1a", 0, 0, 0], ["Bi", "2h", 0.5, 0.5, 0.272], ["O", "4i", 0, 0.5, 0.1571], ["Br", "1b", 0, 0, 0.5]], "relaxed_in": "r²SCAN", "starting_structure": "a measured one from the Crystallography Open Database"}, "values": {"host_band_gap_eV": 2.14, "stable_charges": [1, 0, -1], "further_charges_may_be_stable": true, "transition_levels": [{"charges": "+1/0", "above_valence_band_eV": 0.4, "below_conduction_band_eV": 1.73}, {"charges": "0/-1", "above_valence_band_eV": 1.12, "below_conduction_band_eV": 1.01}]}, "ground_state": {"method": "r²SCAN", "program": "our DFT code", "energy_above_hull_meV_per_atom": 0, "magnetic_order_without_4f_moments": "none"}, "notes_on_the_results": {"notes": ["VASP then ran HSE06 on four of the defect's structures and on the perfect cell, with the atoms held. Those are the states that were stable in r²SCAN or might become so, and the hybrid hasn't tested any other charge. The valence-band top is the perfect cell's highest level, moved by r²SCAN's step from its k-point to the true top, and the gap of 2.1 eV is HSE06's by our DFT code. These values leave out spin–orbit coupling, which narrows the ground state's gap by 0.17 eV. The 4f electrons of Nd are held in the core, so any band edge, level or trapping that they would bring is left out.", "As the Fermi level rises through the gap, the defect's charge goes from +1 to 0, then −1. (+1/0) lies 0.40 eV above the valence-band top and 1.73 eV below the conduction-band bottom. (0/−1) lies 1.12 eV above the valence-band top and 1.01 eV below the conduction-band bottom.", "Counting from the valence-band top, the study from r²SCAN's energies, in the same gap, has (0/−1) at 1.11 eV. That study's energy at a charge of 0 isn't plain r²SCAN's, whose self-interaction tends to spread a carrier. The trapped hole's energy is taken from its orbital, as calculated in the same structure without that carrier.", "At a charge of −1, it has 8 Bi at 3.43 to 3.47 Å, 8 O at 3.76 to 3.79 Å, 4 Br at 3.96 Å and 2 Nd at 4.70 Å, where Br had 8 Bi at 3.51 Å, 8 O at 3.76 Å, 4 Br at 3.95 Å and 2 Nd at 4.67 Å. At a charge of 0, with one unpaired electron and 74% of the atoms' spin on one Se, it has 8 Bi at 3.49 Å, 8 O at 3.78 Å, 4 Br at 3.85 to 3.98 Å and 2 Nd at 4.70 Å, where Br had 8 Bi at 3.51 Å, 8 O at 3.76 Å, 4 Br at 3.95 Å and 2 Nd at 4.67 Å. At a charge of +1, with two unpaired electrons and 60% of the atoms' spin on one Se, it has 8 Bi at 3.52 Å, 8 O at 3.77 Å, 4 Br at 3.88 to 3.93 Å and 2 Nd at 4.70 Å, where Br had 8 Bi at 3.51 Å, 8 O at 3.76 Å, 4 Br at 3.95 Å and 2 Nd at 4.67 Å.", "With self-interaction taken out, the study in r²SCAN traps a hole 1.11 eV from the valence-band top, at a charge of 0. Methods can differ by half an eV or more on such a carrier, even on one structure.", "No starting structure put a second hole into the first one's distortion, so a state with two may lie lower than any here, which would deepen its level or add one.", "The remaining notes are on the crystal's structure and ground state.", "The ground state's band edges weren't searched for again with spin–orbit coupling, so its gap with that may be too wide."]}, "run_times": {"this_property": ["Our DFT code, r²SCAN single point, 2 runs (8 atoms): 5 s (64 k-points) and 6 s (256 k-points) on 4 vCPUs (Intel Xeon).", "Our DFT code, HSE06 single point with band energies (8 atoms, 64 k-points, bands at 1 k-point): 20 s on 16 vCPUs (Intel Xeon).", "Our DFT code, r²SCAN single point with band energies (8 atoms, 128 k-points, bands at 4 k-points): 5 s on 4 vCPUs (AMD EPYC).", "Our DFT code, r²SCAN DFPT Γ-point phonons, permittivity and Born charges with their ground state (8 atoms, 100 k-points, 400-point k-mesh for the field's response in a reduced basis, 1,176-point k-mesh for the sum of the electric susceptibility): 61 s on 16 vCPUs (AMD EPYC).", "pydefect, finite-size charge corrections, 18 runs: 2 to 5 s each on 4 vCPUs, summing to 53 s.", "Its runs, timed or not, include those on the perfect crystal, and the semilocal search for the defect's structures."]}}